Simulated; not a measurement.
{"material": "amorphous Si₆₄Mg₃₆ oxynitride with 63% N", "nominal_atomic_percent": {"Mg": 16.02, "N": 34.96, "O": 20.53, "Si": 28.48}, "how_its_cells_were_made": "The learned potential PET-MAD-S 1.6 cooled 6 melts of about 100 atoms (starting temperature 3700 to 4200 K) at 81 to 92 K/ps, with its pressure corrected to DFT's, to 45% of their starting temperature, and then to 300 K in a few ps. VASP, in r²SCAN+rVV10 without spin, then relaxed each glass's atoms and volume at 0 K. Springs kept the hot anions from pairing. So fast a quench leaves more disorder than a real glass has, and the composition may really crystallise or unmix.", "cell": "Number 1 of 6. One cell's values scatter about the glass's.", "atoms_in_the_cell": {"Mg": 17, "N": 36, "O": 21, "Si": 29}, "structure": {"method": "A learned potential's quench, last relaxed in r²SCAN+rVV10 by our DFT code.", "cubic_cell_side_angstrom": 10.595, "positions_angstrom": {"Mg": [[9.38, 7.94, 9.7], [0.53, 0.12, 3.43], [1.38, 7.25, 4.49], [1.49, 4.96, 6.3], [4.6, 0.37, 0.64], [6.99, 7.67, 6.63], [3.92, 7.71, 10.54], [1.76, 2.33, 4.32], [10.05, 7.32, 7.04], [5.32, 5.33, 1.64], [9.67, 3.33, 2.49], [9.64, 2.15, 8.86], [6.91, 4.42, 8.08], [7.77, 10.4, 0.25], [6.41, 1.11, 8.95], [2.61, 2.08, 9.35], [1.9, 7.59, 8.22]], "N": [[3.05, 4.74, 1.99], [7.09, 3.86, 10.23], [6.21, 2.47, 7.59], [5.72, 6.89, 0.52], [1.09, 8.24, 6.37], [10.03, 6.63, 3.63], [3.85, 3.42, 8.5], [2.55, 0.33, 8.04], [3.98, 1.95, 5.97], [6.57, 2.46, 4.88], [10.5, 10.59, 7.5], [7.58, 6.13, 5.31], [7.83, 0.2, 3.55], [2.97, 5.91, 7.45], [3.1, 5.84, 10.1], [5.41, 1.0, 3.17], [7.42, 8.48, 10.21], [3.04, 1.8, 0.86], [3.66, 3.01, 3.61], [7.89, 0.36, 6.38], [0.78, 1.22, 10.04], [0.66, 1.95, 2.45], [5.14, 5.41, 3.62], [1.7, 0.37, 5.25], [1.46, 9.96, 1.74], [0.88, 8.98, 9.64], [7.73, 2.68, 2.13], [2.11, 7.49, 1.41], [5.24, 4.69, 6.39], [8.75, 3.04, 6.92], [9.95, 7.94, 1.05], [8.36, 0.54, 9.11], [5.04, 7.18, 5.8], [4.11, 9.75, 6.4], [5.97, 6.53, 8.21], [3.1, 8.49, 3.91]], "O": [[8.12, 6.14, 9.58], [6.32, 1.27, 0.32], [8.6, 8.59, 7.6], [10.2, 5.69, 6.09], [0.09, 6.47, 8.81], [9.3, 4.1, 4.35], [0.77, 5.22, 0.57], [8.91, 5.28, 1.42], [3.61, 8.36, 8.75], [9.58, 1.68, 4.72], [4.02, 9.26, 1.27], [1.41, 4.16, 8.74], [5.76, 9.04, 4.3], [0.79, 3.22, 5.78], [2.37, 5.44, 4.59], [9.98, 9.77, 4.89], [5.17, 3.37, 1.34], [4.93, 10.52, 9.18], [6.48, 9.55, 1.75], [9.65, 4.09, 9.73], [7.7, 7.37, 2.34]], "Si": [[2.83, 8.84, 2.29], [3.92, 9.8, 8.15], [3.02, 0.53, 6.3], [0.98, 10.51, 8.9], [8.38, 4.82, 10.54], [0.37, 5.08, 9.59], [0.66, 9.82, 6.09], [4.34, 8.59, 5.08], [2.25, 5.82, 0.94], [9.79, 3.09, 5.6], [3.55, 4.83, 3.67], [0.85, 8.61, 0.73], [4.62, 6.18, 7.14], [9.17, 5.73, 4.8], [6.65, 2.78, 0.84], [8.79, 10.29, 7.75], [1.39, 1.17, 1.11], [6.64, 7.04, 9.64], [3.0, 4.84, 8.77], [5.93, 5.73, 5.06], [6.82, 8.03, 1.16], [4.86, 2.07, 4.47], [7.36, 2.11, 6.44], [9.28, 6.87, 2.16], [6.28, 10.11, 3.27], [4.73, 3.13, 7.1], [3.6, 3.07, 1.83], [7.09, 1.8, 3.37], [8.76, 0.26, 4.94]]}}, "density": {"method": "The volume that VASP's r²SCAN+rVV10 gave after the learned potential's quench.", "known_error": "It was 4% from the measured density (root mean square) in 45 oxide glasses and dense films.", "g_per_cm3": 2.89}, "thermal_conductivity": {"method": "Calculated by the harmonic theory of Allen and Feldman, in r²SCAN+rVV10 without spin, by our plane-wave PAW DFT code. That relaxed the cell's atoms again at its volume, to 0.003 eV/Å, and found its force constants by perturbation theory, at 500 eV and Γ. They were interpolated to 4×4×4 wavevectors, with the long-ranged forces of the Born charges. A mode's diffusivity sums its couplings to the others by the heat flux, and we gave that sum's delta function a Gaussian's standard deviation of 1.5 meV, which is four spacings of the lower half of the modes. The modes have Bose–Einstein statistics, and the structure is frozen at every temperature. Anharmonicity, the long free paths of sound waves, any electrons' heat and a film's interfaces are left out.", "known_error": "It usually reads low, and it failed its check on films. For about 55 bulk oxide glasses at room temperature, it gave a median 0.8 of the measured value, and 0.65 to 1.1 for eight in ten. About a quarter of those were measured as diffusivities, which we multiplied by our own heat capacities. For 19 oxide and nitride films the median was 0.8 too, but that range was 0.5 to 1.6, and it predicted the changes between one laboratory's films no better than assuming none. In–Zn and In–Ga–Zn oxides read 0.45 to 0.75, and no oxide of Hf or Zr could be checked. Other temperatures are nearly unchecked, and the cold values can be much lower still, as Si₃N₄'s was at 100 K.", "at_300_k_w_per_m_k": 1.22, "along_x_y_and_z_at_300_k_w_per_m_k": [1.27, 1.11, 1.28], "by_temperature_w_per_m_k": {"100 K": 0.509, "150 K": 0.78, "200 K": 0.976, "250 K": 1.12, "300 K": 1.22, "400 K": 1.36, "500 K": 1.44, "600 K": 1.49}}, "dielectric_response": {"method": "Perturbation theory in r²SCAN+rVV10 by our DFT code, on a shifted 2×2×2 mesh, with the ions' part from the harmonic modes at Γ. One soft mode can dominate that part in a cell.", "known_error": "These weren't themselves checked against measurements. In 356 oxide cells both constants were a median 2% above those of a method in VASP, whose static constant erred by about 25% against measured oxides. That one was 1.6 to 1.8 times too high for five of nine films with much La or Zr, and only 0.4 to 0.6 of the four highest measured constants, those of Nb₂O₅, SrTa₂O₆, LaLuO₃ and a bismuth borate.", "electronic_dielectric_constant": 3.49, "static_dielectric_constant": 9.4, "mean_born_charges_e": {"Mg": 2.08, "N": -2.31, "O": -1.95, "Si": 3.06}}, "run_times": ["r²SCAN+rVV10 relaxation, perturbation theory with a field and Allen–Feldman sums in our DFT code (103 atoms): 444 s on 16 vCPUs (AMD EPYC)."]}